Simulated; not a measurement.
{"formula": "Sr2Nb2O7", "space_group": "Cmc2_1", "property": "shifts of the vibrations at Γ with pressure", "method": {"name": "harmonic modes at Γ, from force constants by perturbation theory in r²SCAN, in cells with 2% less and more volume, with the shape and atoms relaxed", "program": "The DFT code, with our own scripts for the modes and their slopes", "known_error": "In our tests on 14 insulators without moments, half of 62 measured slopes, all under 10 cm⁻¹ per GPa, were met within 0.4, and nine in ten within 1.1."}, "notes": ["A Grüneisen parameter is −d ln ν/d ln V, and a slope is that times the frequency over the bulk modulus, both at zero pressure and 0 K.", "Under 50 cm⁻¹ neither a Grüneisen parameter nor a slope counts as a value, since a small error in the forces can change them much.", "In our tests, two codes' Grüneisen parameters differed by up to 0.15 for lines above 170 cm⁻¹, and mostly by up to 0.4 for those from 90 to 150, and none under 90 was compared. For a line near 90 cm⁻¹ that pressure softens fast, they were −5.9 and −4.4.", "Polar modes are taken at their transverse frequencies.", "Wavevectors q are in the reciprocal axes of the conventional cell.", "The remaining notes are on the crystal's structure and ground state.", "In a wide-gap oxide of Ti, V, Nb, Ta, Mo or W, the gap in r²SCAN is typically 0 to 15% below the measured edge of absorption, by our tests."], "caution": "Some of these results are doubtful; see the notes after them.", "values": {"highest_mode_slope_cm-1_per_GPa": 4.4, "highest_mode_gruneisen_parameter": 0.51, "least_gruneisen_parameter_of_modes_from_50_cm-1": -0.1, "modes": [{"frequency_cm-1": 49, "symmetry": "B2", "allowed_in": "Raman and infrared", "gruneisen_parameter": null, "slope_cm-1_per_GPa": null, "kinetic_energy_and_motion": "Sr 41%, Nb 36%, O 23%"}, {"frequency_cm-1": 56, "symmetry": "A1", "allowed_in": "Raman and infrared", "gruneisen_parameter": 6.5, "slope_cm-1_per_GPa": 3.7, "kinetic_energy_and_motion": "Sr 58%, O 26%, Nb 16%"}, {"frequency_cm-1": 57, "symmetry": "A2", "allowed_in": "Raman", "gruneisen_parameter": 7.0, "slope_cm-1_per_GPa": 4.0, "kinetic_energy_and_motion": "Nb 80%, Sr 16%"}, {"frequency_cm-1": 66, "symmetry": "B1", "allowed_in": "Raman and infrared", "gruneisen_parameter": 4.7, "slope_cm-1_per_GPa": 3.1, "kinetic_energy_and_motion": "Nb 71%, Sr 21%"}, {"frequency_cm-1": 81, "symmetry": "B2", "allowed_in": "Raman and infrared", "gruneisen_parameter": 0.3, "slope_cm-1_per_GPa": 0.2, "kinetic_energy_and_motion": "Sr 76%, Nb 15%"}, {"frequency_cm-1": 84, "symmetry": "A1", "allowed_in": "Raman and infrared", "gruneisen_parameter": 1.4, "slope_cm-1_per_GPa": 1.2, "kinetic_energy_and_motion": "Sr 72%"}, {"frequency_cm-1": 91, "symmetry": "A2", "allowed_in": "Raman", "gruneisen_parameter": 2.5, "slope_cm-1_per_GPa": 2.3, "kinetic_energy_and_motion": "Nb 68%, Sr 27%"}, {"frequency_cm-1": 95, "symmetry": "A1", "allowed_in": "Raman and infrared", "gruneisen_parameter": -0.1, "slope_cm-1_per_GPa": -0.1, "kinetic_energy_and_motion": "Sr 81%"}, {"frequency_cm-1": 101, "symmetry": "B1", "allowed_in": "Raman and infrared", "gruneisen_parameter": 5.6, "slope_cm-1_per_GPa": 5.7, "kinetic_energy_and_motion": "Sr 53%, Nb 38%"}, {"frequency_cm-1": 106, "symmetry": "B2", "allowed_in": "Raman and infrared", "gruneisen_parameter": 1.1, "slope_cm-1_per_GPa": 1.2, "kinetic_energy_and_motion": "Sr 64%, Nb 21%, O 15%"}, {"frequency_cm-1": 115, "symmetry": "A2", "allowed_in": "Raman", "gruneisen_parameter": 1.6, "slope_cm-1_per_GPa": 1.9, "kinetic_energy_and_motion": "Sr 59%, Nb 32%"}, {"frequency_cm-1": 129, "symmetry": "A1", "allowed_in": "Raman and infrared", "gruneisen_parameter": 1.8, "slope_cm-1_per_GPa": 2.4, "kinetic_energy_and_motion": "O 45%, Nb 40%"}, {"frequency_cm-1": 130, "symmetry": "B2", "allowed_in": "Raman and infrared", "gruneisen_parameter": 1.6, "slope_cm-1_per_GPa": 2.0, "kinetic_energy_and_motion": "Sr 62%, O 22%, Nb 15%"}, {"frequency_cm-1": 132, "symmetry": "A2", "allowed_in": "Raman", "gruneisen_parameter": 2.5, "slope_cm-1_per_GPa": 3.4, "kinetic_energy_and_motion": "Sr 82%"}, {"frequency_cm-1": 136, "symmetry": "B1", "allowed_in": "Raman and infrared", "gruneisen_parameter": 2.3, "slope_cm-1_per_GPa": 3.1, "kinetic_energy_and_motion": "Sr 62%, Nb 29%"}, {"frequency_cm-1": 138, "symmetry": "A1", "allowed_in": "Raman and infrared", "gruneisen_parameter": 2.0, "slope_cm-1_per_GPa": 2.8, "kinetic_energy_and_motion": "Sr 50%, O 28%, Nb 22%"}, {"frequency_cm-1": 149, "symmetry": "B2", "allowed_in": "Raman and infrared", "gruneisen_parameter": 2.2, "slope_cm-1_per_GPa": 3.3, "kinetic_energy_and_motion": "Sr 58%, O 25%, Nb 17%"}, {"frequency_cm-1": 158, "symmetry": "A1", "allowed_in": "Raman and infrared", "gruneisen_parameter": 3.8, "slope_cm-1_per_GPa": 6.0, "kinetic_energy_and_motion": "O 60%, Sr 22%, Nb 18%"}, {"frequency_cm-1": 166, "symmetry": "A1", "allowed_in": "Raman and infrared", "gruneisen_parameter": 1.8, "slope_cm-1_per_GPa": 2.9, "kinetic_energy_and_motion": "O 42%, Nb 34%, Sr 24%"}, {"frequency_cm-1": 169, "symmetry": "B1", "allowed_in": "Raman and infrared", "gruneisen_parameter": 2.7, "slope_cm-1_per_GPa": 4.6, "kinetic_energy_and_motion": "O 72%, Nb 20%; stretches Nb–O"}, {"frequency_cm-1": 170, "symmetry": "B2", "allowed_in": "Raman and infrared", "gruneisen_parameter": 1.02, "slope_cm-1_per_GPa": 1.7, "kinetic_energy_and_motion": "Nb 47%, O 45%"}, {"frequency_cm-1": 186, "symmetry": "B2", "allowed_in": "Raman and infrared", "gruneisen_parameter": 1.97, "slope_cm-1_per_GPa": 3.7, "kinetic_energy_and_motion": "O 51%, Nb 25%, Sr 25%"}, {"frequency_cm-1": 191, "symmetry": "A1", "allowed_in": "Raman and infrared", "gruneisen_parameter": 1.73, "slope_cm-1_per_GPa": 3.3, "kinetic_energy_and_motion": "O 61%, Nb 30%"}, {"frequency_cm-1": 215, "symmetry": "A2", "allowed_in": "Raman", "gruneisen_parameter": 0.88, "slope_cm-1_per_GPa": 1.9, "kinetic_energy_and_motion": "O 90%"}, {"frequency_cm-1": 230, "symmetry": "A1", "allowed_in": "Raman and infrared", "gruneisen_parameter": 1.65, "slope_cm-1_per_GPa": 3.8, "kinetic_energy_and_motion": "O 69%, Sr 18%"}, {"frequency_cm-1": 239, "symmetry": "B2", "allowed_in": "Raman and infrared", "gruneisen_parameter": 0.33, "slope_cm-1_per_GPa": 0.8, "kinetic_energy_and_motion": "O 88%"}, {"frequency_cm-1": 244, "symmetry": "B2", "allowed_in": "Raman and infrared", "gruneisen_parameter": 1.37, "slope_cm-1_per_GPa": 3.4, "kinetic_energy_and_motion": "O 80%"}, {"frequency_cm-1": 247, "symmetry": "B1", "allowed_in": "Raman and infrared", "gruneisen_parameter": 1.02, "slope_cm-1_per_GPa": 2.5, "kinetic_energy_and_motion": "O 97%"}, {"frequency_cm-1": 259, "symmetry": "A2", "allowed_in": "Raman", "gruneisen_parameter": 1.45, "slope_cm-1_per_GPa": 3.8, "kinetic_energy_and_motion": "O 92%"}, {"frequency_cm-1": 276, "symmetry": "A1", "allowed_in": "Raman and infrared", "gruneisen_parameter": -0.07, "slope_cm-1_per_GPa": -0.2, "kinetic_energy_and_motion": "O 84%"}, {"frequency_cm-1": 289, "symmetry": "B2", "allowed_in": "Raman and infrared", "gruneisen_parameter": 1.05, "slope_cm-1_per_GPa": 3.1, "kinetic_energy_and_motion": "O 87%"}, {"frequency_cm-1": 293, "symmetry": "B1", "allowed_in": "Raman and infrared", "gruneisen_parameter": 1.3, "slope_cm-1_per_GPa": 3.8, "kinetic_energy_and_motion": "O 87%"}, {"frequency_cm-1": 293, "symmetry": "A1", "allowed_in": "Raman and infrared", "gruneisen_parameter": 0.04, "slope_cm-1_per_GPa": 0.1, "kinetic_energy_and_motion": "O 77%, Nb 21%"}, {"frequency_cm-1": 304, "symmetry": "B2", "allowed_in": "Raman and infrared", "gruneisen_parameter": 0.48, "slope_cm-1_per_GPa": 1.5, "kinetic_energy_and_motion": "O 71%, Nb 23%"}, {"frequency_cm-1": 308, "symmetry": "A2", "allowed_in": "Raman", "gruneisen_parameter": 0.94, "slope_cm-1_per_GPa": 2.9, "kinetic_energy_and_motion": "O 99%"}, {"frequency_cm-1": 318, "symmetry": "A2", "allowed_in": "Raman", "gruneisen_parameter": 1.68, "slope_cm-1_per_GPa": 5.4, "kinetic_energy_and_motion": "O 96%"}, {"frequency_cm-1": 318, "symmetry": "A1", "allowed_in": "Raman and infrared", "gruneisen_parameter": 0.47, "slope_cm-1_per_GPa": 1.5, "kinetic_energy_and_motion": "O 80%, Nb 18%"}, {"frequency_cm-1": 328, "symmetry": "B1", "allowed_in": "Raman and infrared", "gruneisen_parameter": 1.46, "slope_cm-1_per_GPa": 4.8, "kinetic_energy_and_motion": "O 98%"}, {"frequency_cm-1": 334, "symmetry": "A1", "allowed_in": "Raman and infrared", "gruneisen_parameter": 1.38, "slope_cm-1_per_GPa": 4.6, "kinetic_energy_and_motion": "O 90%"}, {"frequency_cm-1": 362, "symmetry": "B2", "allowed_in": "Raman and infrared", "gruneisen_parameter": 0.61, "slope_cm-1_per_GPa": 2.2, "kinetic_energy_and_motion": "O 71%, Nb 27%"}, {"frequency_cm-1": 363, "symmetry": "A2", "allowed_in": "Raman", "gruneisen_parameter": 0.91, "slope_cm-1_per_GPa": 3.3, "kinetic_energy_and_motion": "O 98%"}, {"frequency_cm-1": 368, "symmetry": "B1", "allowed_in": "Raman and infrared", "gruneisen_parameter": 0.75, "slope_cm-1_per_GPa": 2.8, "kinetic_energy_and_motion": "O 98%"}, {"frequency_cm-1": 368, "symmetry": "B2", "allowed_in": "Raman and infrared", "gruneisen_parameter": 0.83, "slope_cm-1_per_GPa": 3.1, "kinetic_energy_and_motion": "O 90%"}, {"frequency_cm-1": 376, "symmetry": "A1", "allowed_in": "Raman and infrared", "gruneisen_parameter": 0.45, "slope_cm-1_per_GPa": 1.7, "kinetic_energy_and_motion": "O 68%, Nb 30%"}, {"frequency_cm-1": 396, "symmetry": "B2", "allowed_in": "Raman and infrared", "gruneisen_parameter": 0.03, "slope_cm-1_per_GPa": 0.1, "kinetic_energy_and_motion": "O 61%, Nb 36%"}, {"frequency_cm-1": 414, "symmetry": "A1", "allowed_in": "Raman and infrared", "gruneisen_parameter": 0.55, "slope_cm-1_per_GPa": 2.3, "kinetic_energy_and_motion": "O 93%"}, {"frequency_cm-1": 427, "symmetry": "B2", "allowed_in": "Raman and infrared", "gruneisen_parameter": 0.56, "slope_cm-1_per_GPa": 2.4, "kinetic_energy_and_motion": "O 92%"}, {"frequency_cm-1": 446, "symmetry": "A1", "allowed_in": "Raman and infrared", "gruneisen_parameter": 0.61, "slope_cm-1_per_GPa": 2.8, "kinetic_energy_and_motion": "O 81%, Nb 19%"}, {"frequency_cm-1": 463, "symmetry": "B2", "allowed_in": "Raman and infrared", "gruneisen_parameter": 0.9, "slope_cm-1_per_GPa": 4.2, "kinetic_energy_and_motion": "O 91%"}, {"frequency_cm-1": 499, "symmetry": "A2", "allowed_in": "Raman", "gruneisen_parameter": 1.32, "slope_cm-1_per_GPa": 6.6, "kinetic_energy_and_motion": "O 100%; stretches Nb–O"}, {"frequency_cm-1": 503, "symmetry": "B1", "allowed_in": "Raman and infrared", "gruneisen_parameter": 1.27, "slope_cm-1_per_GPa": 6.4, "kinetic_energy_and_motion": "O 100%; stretches Nb–O"}, {"frequency_cm-1": 529, "symmetry": "A2", "allowed_in": "Raman", "gruneisen_parameter": 1.14, "slope_cm-1_per_GPa": 6.0, "kinetic_energy_and_motion": "O 100%; stretches Nb–O"}, {"frequency_cm-1": 549, "symmetry": "B2", "allowed_in": "Raman and infrared", "gruneisen_parameter": 1.21, "slope_cm-1_per_GPa": 6.7, "kinetic_energy_and_motion": "O 93%; stretches Nb–O"}, {"frequency_cm-1": 555, "symmetry": "B1", "allowed_in": "Raman and infrared", "gruneisen_parameter": 1.02, "slope_cm-1_per_GPa": 5.7, "kinetic_energy_and_motion": "O 100%; stretches Nb–O"}, {"frequency_cm-1": 583, "symmetry": "A1", "allowed_in": "Raman and infrared", "gruneisen_parameter": 0.55, "slope_cm-1_per_GPa": 3.2, "kinetic_energy_and_motion": "O 94%; stretches Nb–O"}, {"frequency_cm-1": 611, "symmetry": "A1", "allowed_in": "Raman and infrared", "gruneisen_parameter": 0.7, "slope_cm-1_per_GPa": 4.3, "kinetic_energy_and_motion": "O 90%; stretches Nb–O"}, {"frequency_cm-1": 673, "symmetry": "A1", "allowed_in": "Raman and infrared", "gruneisen_parameter": 1.14, "slope_cm-1_per_GPa": 7.7, "kinetic_energy_and_motion": "O 86%; stretches Nb–O"}, {"frequency_cm-1": 677, "symmetry": "B2", "allowed_in": "Raman and infrared", "gruneisen_parameter": 0.54, "slope_cm-1_per_GPa": 3.7, "kinetic_energy_and_motion": "O 89%; stretches Nb–O"}, {"frequency_cm-1": 714, "symmetry": "B2", "allowed_in": "Raman and infrared", "gruneisen_parameter": 1.28, "slope_cm-1_per_GPa": 9.2, "kinetic_energy_and_motion": "O 85%; stretches Nb–O"}, {"frequency_cm-1": 801, "symmetry": "B2", "allowed_in": "Raman and infrared", "gruneisen_parameter": 0.53, "slope_cm-1_per_GPa": 4.3, "kinetic_energy_and_motion": "O 94%; stretches Nb–O"}, {"frequency_cm-1": 844, "symmetry": "A1", "allowed_in": "Raman and infrared", "gruneisen_parameter": 0.57, "slope_cm-1_per_GPa": 4.8, "kinetic_energy_and_motion": "O 87%; stretches Nb–O"}, {"frequency_cm-1": 856, "symmetry": "A1", "allowed_in": "Raman and infrared", "gruneisen_parameter": 0.48, "slope_cm-1_per_GPa": 4.1, "kinetic_energy_and_motion": "O 92%; stretches Nb–O"}, {"frequency_cm-1": 859, "symmetry": "B2", "allowed_in": "Raman and infrared", "gruneisen_parameter": 0.51, "slope_cm-1_per_GPa": 4.4, "kinetic_energy_and_motion": "O 93%; stretches Nb–O"}], "bulk_modulus_GPa": 99, "percent_change_of_axes_for_1_percent_of_volume": {"a": 0.08, "b": 0.6, "c": 0.31}}, "structure": {"cell": {"a": 3.961, "b": 26.878, "c": 5.736}, "sites": [["Sr", "4a", 0, 0.0515, 0], ["Sr", "4a", 0, 0.2078, 0.4339], ["Nb", "4a", 0, 0.3383, 0.4677], ["Nb", "4a", 0, 0.4418, 0.9989], ["O", "4a", 0, 0.0486, 0.5266], ["O", "4a", 0, 0.1508, 0.0029], ["O", "4a", 0, 0.2855, 0.6798], ["O", "4a", 0, 0.3001, 0.2057], ["O", "4a", 0, 0.3895, 0.7949], ["O", "4a", 0, 0.4073, 0.3028], ["O", "4a", 0, 0.4923, 0.7522]], "relaxed_in": "r²SCAN", "starting_structure": "a measured one from the Crystallography Open Database"}, "ground_state": {"method": "r²SCAN", "program": "dft", "energy_above_hull_meV_per_atom": 0, "magnetic_order": "none"}, "notes_on_the_results": {"notes": ["Its harmonic spectrum, by frozen waves, has a mode of 53i cm⁻¹ at q = (1/2, 1/2, 0), so the crystal may distort at 0 K, and all of this is for the undistorted structure."]}, "run_times": {"this_property": ["r²SCAN relaxation in a fixed cell, 8 runs (22 atoms, 160 k-points): from 37 s (4 steps) to 61 s (7 steps) on 16 vCPUs (AMD EPYC), summing to 6.3 min.", "r²SCAN DFPT Γ-point phonons with their ground state, 3 runs (22 atoms, 40 k-points): 67 s to 3.8 min each on 16 vCPUs, summing to 6.1 min.", "Together these used 3.3 vCPU-hours."]}}